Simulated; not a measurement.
{"material": "amorphous Mg₀.₆Al₀.₄O₁.₂ on Si", "family": "amorphous insulators on silicon, germanium and other cubic channels", "design": {"channel": "Si", "host": "Mg", "guest": "Al", "share": 0.4, "nitrogen": 0}, "what": "one cell of amorphous Mg₀.₆Al₀.₄O₁.₂", "formula": "Al24Mg36O72", "method": "Quenched from the melt with the learned potential PET-MAD, which also gave the vibrations, and relaxed with its cell in r²SCAN (our DFT code). The gap with vibrations is from one snapshot, so its difference from the gap at rest is noisy. A gap is at Γ. It passes over one filled level for every 20 anions, and up to as many empty ones that are spread over fewer than ten atoms. The optical permittivity is from r²SCAN in VASP.", "check_against_measurements": {"summary": "This method failed its check, against internal photoemission from one group on 12 channels and photoemission from seven groups on silicon. Between channels, a change in the insulator's conduction edge over the channel's valence edge was 0.68 eV off (root mean square), where 0.5 was allowed and predicting no change gives 0.70. A change of insulator was 0.69 eV off for electrons, against 0.64, and 0.87 for holes, against 0.92. Without silica, both were about twice as far off as predicting no change. Against internal photoemission, the conduction edges of insulators other than silica lay 0.5 eV too low on silicon, on average, and 0.5 eV too high on germanium. Barriers for holes were 0.7 eV too high on average, and Al₂O₃'s and HfO₂'s on silicon 0.9 to 2.3 eV too high. Nine of the alloy channels weren't compared, SiGe among them. The channel's gap, which the barrier for electrons subtracts, is unchecked, as are the density, the permittivity and the bonds.", "properties": {}}, "caveats": ["By our own rule, a cell is partly crystallised if its cations' strongest Bragg peak is over half a perfect crystal's. Glassy ones have 0.15 to 0.4 of it, and some lie between.", "The hybrid's gaps of these glasses can miss those of real films by about 2 eV either way. Silica's is 9.9 eV against a measured 8.9 (Afanas'ev and Stesmans, 2000)."], "quench_ps": 14.1, "partly_crystallised": false, "density_g_cm3": 2.781, "optical_permittivity_zz": 2.672, "gap_ev": {"r2scan": 3.809, "hse06": 4.849, "dielectric_dependent_pbe0": 6.778, "dielectric_dependent_pbe0_with_vibrations": 6.581}, "cations": {"Al": {"anions_around": 4.167, "median_bond_angstrom": 1.767}, "Mg": {"anions_around": 4.528, "median_bond_angstrom": 2.025}}, "largest_force_left_ev_angstrom": 0.035, "structure_from_learned_potential": {"lattice_angstrom": [[11.654, 0.0, 0.0], [0.0, 11.654, 0.0], [0.0, 0.0, 11.654]], "sites_fractional": [["Mg", 0.5933, 0.4204, 0.7384], ["O", 0.7028, 0.8757, 0.0328], ["Mg", 0.6279, 0.9818, 0.6485], ["Mg", 0.5738, 0.3557, 0.9702], ["O", 0.0079, 0.1753, 0.9642], ["O", 0.7189, 0.1356, 0.6482], ["Al", 0.0464, 0.7932, 0.8687], ["O", 0.0099, 0.3995, 0.3514], ["O", 0.2332, 0.5152, 0.3356], ["O", 0.6446, 0.7622, 0.2616], ["Mg", 0.517, 0.414, 0.5049], ["Mg", 0.3061, 0.5001, 0.6169], ["Al", 0.151, 0.1966, 0.9249], ["O", 0.5737, 0.9809, 0.2742], ["O", 0.0547, 0.1992, 0.2292], ["O", 0.1624, 0.1959, 0.7757], ["Mg", 0.207, 0.1278, 0.276], ["Al", 0.3447, 0.7551, 0.031], ["O", 0.5935, 0.5317, 0.6036], ["O", 0.2451, 0.9141, 0.6319], ["Mg", 0.0425, 0.3637, 0.1812], ["Mg", 0.3737, 0.5472, 0.8502], ["Mg", 0.5265, 0.4726, 0.1798], ["O", 0.7831, 0.0762, 0.8721], ["Mg", 0.9489, 0.3377, 0.9105], ["Mg", 0.2572, 0.4718, 0.0744], ["Al", 0.245, 0.9483, 0.9642], ["O", 0.8169, 0.5487, 0.2484], ["O", 0.4412, 0.6149, 0.2502], ["O", 0.7653, 0.9038, 0.5937], ["Mg", 0.5051, 0.0737, 0.1557], ["Mg", 0.1188, 0.6064, 0.2662], ["O", 0.0609, 0.9682, 0.1577], ["O", 0.2192, 0.9654, 0.3353], ["Mg", 0.9204, 0.8999, 0.6473], ["O", 0.6438, 0.2618, 0.8423], ["O", 0.5611, 0.2092, 0.2488], ["O", 0.5416, 0.4972, 0.8814], ["O", 0.5502, 0.7378, 0.8889], ["Mg", 0.0051, 0.6581, 0.567], ["O", 0.7418, 0.1265, 0.3824], ["O", 0.7622, 0.4515, 0.7179], ["O", 0.8101, 0.4693, 0.4868], ["O", 0.1211, 0.6923, 0.7896], ["O", 0.7689, 0.0906, 0.143], ["Mg", 0.5477, 0.8799, 0.9819], ["Al", 0.9018, 0.5024, 0.3751], ["Mg", 0.9753, 0.7802, 0.372], ["O", 0.0008, 0.0319, 0.7033], ["O", 0.4613, 0.8101, 0.1071], ["Mg", 0.2836, 0.2992, 0.715], ["Al", 0.3376, 0.239, 0.0448], ["Al", 0.5398, 0.1458, 0.8767], ["O", 0.0085, 0.6095, 0.4022], ["Al", 0.6238, 0.6149, 0.9409], ["Al", 0.7445, 0.2005, 0.5146], ["Mg", 0.4967, 0.6682, 0.5862], ["O", 0.3608, 0.8569, 0.9056], ["O", 0.2432, 0.8559, 0.0868], ["Mg", 0.0071, 0.1785, 0.6343], ["O", 0.4999, 0.8615, 0.6837], ["Mg", 0.4982, 0.2009, 0.6254], ["O", 0.5081, 0.0811, 0.7485], ["O", 0.5213, 0.0132, 0.5122], ["O", 0.243, 0.4643, 0.776], ["Al", 0.7489, 0.0205, 0.0068], ["Al", 0.7775, 0.6969, 0.2757], ["O", 0.2146, 0.3574, 0.5586], ["O", 0.6017, 0.2625, 0.5029], ["O", 0.5747, 0.0517, 0.9942], ["Al", 0.5352, 0.7048, 0.1805], ["Al", 0.7182, 0.1933, 0.247], ["O", 0.9169, 0.8341, 0.8061], ["Al", 0.7391, 0.5401, 0.596], ["Al", 0.1073, 0.5385, 0.7532], ["O", 0.3774, 0.6679, 0.7242], ["O", 0.81, 0.6684, 0.6327], ["O", 0.8905, 0.2465, 0.5259], ["O", 0.6562, 0.3861, 0.1086], ["O", 0.8615, 0.8096, 0.2118], ["O", 0.172, 0.6025, 0.5906], ["Mg", 0.9576, 0.2402, 0.368], ["Mg", 0.1483, 0.9574, 0.4923], ["O", 0.0266, 0.8317, 0.5252], ["Mg", 0.5551, 0.8813, 0.4056], ["O", 0.1066, 0.5145, 0.1296], ["Al", 0.767, 0.1923, 0.7781], ["Al", 0.1714, 0.8882, 0.2193], ["O", 0.2088, 0.3127, 0.0058], ["Mg", 0.1305, 0.4745, 0.4634], ["Mg", 0.9891, 0.5625, 0.0217], ["Mg", 0.1656, 0.028, 0.7297], ["O", 0.4449, 0.3617, 0.6673], ["Al", 0.4156, 0.2796, 0.2644], ["O", 0.4049, 0.5588, 0.4982], ["O", 0.3328, 0.1549, 0.6084], ["Al", 0.7924, 0.4161, 0.1587], ["Al", 0.9713, 0.8524, 0.1149], ["O", 0.818, 0.3047, 0.2584], ["Al", 0.2451, 0.2191, 0.5027], ["Mg", 0.8638, 0.5713, 0.7848], ["Al", 0.3763, 0.533, 0.356], ["O", 0.4679, 0.4079, 0.3369], ["O", 0.6007, 0.7538, 0.4958], ["O", 0.3557, 0.1543, 0.17], ["O", 0.8997, 0.9555, 0.0172], ["Mg", 0.5679, 0.1144, 0.3933], ["Mg", 0.9699, 0.1024, 0.1155], ["O", 0.3911, 0.3691, 0.1303], ["Mg", 0.2262, 0.7449, 0.6625], ["O", 0.3127, 0.228, 0.3682], ["O", 0.8196, 0.7305, 0.4139], ["O", 0.5972, 0.6055, 0.0887], ["O", 0.9092, 0.4084, 0.0646], ["O", 0.0873, 0.7677, 0.2436], ["Mg", 0.7126, 0.912, 0.2045], ["O", 0.9883, 0.5127, 0.6557], ["O", 0.1257, 0.9257, 0.8768], ["O", 0.992, 0.7422, 0.0063], ["Al", 0.4457, 0.7842, 0.793], ["O", 0.0058, 0.4986, 0.8693], ["O", 0.117, 0.1344, 0.4972], ["Al", 0.7428, 0.77, 0.5375], ["Mg", 0.3988, 0.991, 0.628], ["Mg", 0.8186, 0.7919, 0.9376], ["O", 0.2583, 0.0963, 0.9727], ["O", 0.7714, 0.6322, 0.914], ["Mg", 0.8889, 0.3808, 0.6307], ["Mg", 0.95, 0.0248, 0.866], ["O", 0.899, 0.2658, 0.7623], ["O", 0.321, 0.6131, 0.9977], ["O", 0.4471, 0.2444, 0.9429]]}, "structure_after_r2scan": {"lattice_angstrom": [[11.704, -0.019, 0.277], [-0.019, 11.471, -0.159], [0.277, -0.159, 11.905]], "sites_fractional": [["Mg", 0.5901, 0.424, 0.7367], ["O", 0.6984, 0.8788, 0.0217], ["Mg", 0.6274, 0.9796, 0.6447], ["Mg", 0.5745, 0.3596, 0.9719], ["O", 0.0124, 0.1795, 0.9656], ["O", 0.7174, 0.1411, 0.6453], ["Al", 0.0453, 0.7961, 0.8669], ["O", 0.0091, 0.4023, 0.3383], ["O", 0.2365, 0.5119, 0.3436], ["O", 0.6396, 0.7606, 0.2606], ["Mg", 0.521, 0.4194, 0.5047], ["Mg", 0.3102, 0.5028, 0.6203], ["Al", 0.1596, 0.198, 0.936], ["O", 0.5676, 0.979, 0.2733], ["O", 0.0561, 0.1955, 0.2265], ["O", 0.1819, 0.1919, 0.7923], ["Mg", 0.2075, 0.1285, 0.278], ["Al", 0.3433, 0.7575, 0.0323], ["O", 0.5952, 0.5372, 0.6063], ["O", 0.2487, 0.9121, 0.6295], ["Mg", 0.0518, 0.3601, 0.1695], ["Mg", 0.369, 0.5422, 0.8494], ["Mg", 0.5302, 0.475, 0.1839], ["O", 0.7849, 0.0818, 0.8695], ["Mg", 0.9529, 0.3329, 0.9073], ["Mg", 0.2678, 0.4767, 0.0858], ["Al", 0.2409, 0.9472, 0.9665], ["O", 0.8174, 0.55, 0.2539], ["O", 0.4386, 0.62, 0.2543], ["O", 0.772, 0.908, 0.5981], ["Mg", 0.5053, 0.0717, 0.1577], ["Mg", 0.1185, 0.5943, 0.2768], ["O", 0.0478, 0.958, 0.1609], ["O", 0.2081, 0.9659, 0.3307], ["Mg", 0.9213, 0.897, 0.6562], ["O", 0.6412, 0.2631, 0.8405], ["O", 0.5586, 0.2101, 0.2535], ["O", 0.5362, 0.4959, 0.881], ["O", 0.5485, 0.7392, 0.8825], ["Mg", 0.0034, 0.655, 0.5791], ["O", 0.7381, 0.126, 0.3766], ["O", 0.7589, 0.4521, 0.7126], ["O", 0.8101, 0.464, 0.4869], ["O", 0.1188, 0.6916, 0.7876], ["O", 0.7536, 0.0891, 0.1393], ["Mg", 0.5442, 0.8828, 0.9769], ["Al", 0.9006, 0.5035, 0.3754], ["Mg", 0.9892, 0.7748, 0.3893], ["O", 0.0032, 0.0333, 0.707], ["O", 0.459, 0.814, 0.1049], ["Mg", 0.2835, 0.2998, 0.7148], ["Al", 0.3389, 0.238, 0.0544], ["Al", 0.5355, 0.1479, 0.8759], ["O", 0.0065, 0.6051, 0.4178], ["Al", 0.6155, 0.6159, 0.937], ["Al", 0.7404, 0.1976, 0.5099], ["Mg", 0.5028, 0.6779, 0.5886], ["O", 0.36, 0.8575, 0.9078], ["O", 0.2358, 0.8555, 0.086], ["Mg", 0.9943, 0.1659, 0.6181], ["O", 0.4976, 0.854, 0.6803], ["Mg", 0.4999, 0.2034, 0.6288], ["O", 0.506, 0.0816, 0.7484], ["O", 0.5285, 0.0071, 0.5119], ["O", 0.2396, 0.4632, 0.7758], ["Al", 0.7447, 0.0258, 0.0009], ["Al", 0.7778, 0.7028, 0.2705], ["O", 0.2165, 0.3559, 0.5623], ["O", 0.6005, 0.2629, 0.5034], ["O", 0.5716, 0.0559, 0.9901], ["Al", 0.53, 0.7096, 0.1784], ["Al", 0.7124, 0.1928, 0.2464], ["O", 0.9174, 0.8338, 0.8088], ["Al", 0.7411, 0.5434, 0.5964], ["Al", 0.1069, 0.5356, 0.7519], ["O", 0.3742, 0.6644, 0.7278], ["O", 0.8192, 0.6725, 0.6147], ["O", 0.8888, 0.2405, 0.5149], ["O", 0.661, 0.389, 0.1062], ["O", 0.8457, 0.8044, 0.1829], ["O", 0.1717, 0.5976, 0.5954], ["Mg", 0.9427, 0.2468, 0.3516], ["Mg", 0.1551, 0.9521, 0.4937], ["O", 0.0325, 0.8287, 0.5374], ["Mg", 0.5649, 0.8738, 0.399], ["O", 0.1133, 0.5172, 0.1327], ["Al", 0.7652, 0.1936, 0.7745], ["Al", 0.1595, 0.8826, 0.2195], ["O", 0.2101, 0.3141, 0.0244], ["Mg", 0.1334, 0.4721, 0.4709], ["Mg", 0.0054, 0.5624, 0.0234], ["Mg", 0.1669, 0.0325, 0.7266], ["O", 0.4436, 0.3674, 0.6688], ["Al", 0.4164, 0.2815, 0.2688], ["O", 0.4081, 0.568, 0.5009], ["O", 0.3392, 0.1543, 0.6056], ["Al", 0.7956, 0.4173, 0.1575], ["Al", 0.9564, 0.858, 0.0994], ["O", 0.8143, 0.3039, 0.2525], ["Al", 0.2499, 0.215, 0.5072], ["Mg", 0.8654, 0.553, 0.7932], ["Al", 0.3779, 0.5378, 0.3624], ["O", 0.4708, 0.4117, 0.3407], ["O", 0.6133, 0.7541, 0.4937], ["O", 0.3581, 0.1552, 0.1745], ["O", 0.8982, 0.9671, 0.0129], ["Mg", 0.5612, 0.1131, 0.3937], ["Mg", 0.9752, 0.1008, 0.1125], ["O", 0.3943, 0.371, 0.1395], ["Mg", 0.2272, 0.7433, 0.6639], ["O", 0.3143, 0.2254, 0.3719], ["O", 0.8263, 0.7557, 0.3975], ["O", 0.5884, 0.6076, 0.0825], ["O", 0.9162, 0.4093, 0.0649], ["O", 0.0939, 0.7568, 0.2614], ["Mg", 0.7059, 0.912, 0.1919], ["O", 0.9865, 0.507, 0.6624], ["O", 0.1268, 0.9289, 0.8774], ["O", 0.9912, 0.7424, 0.0001], ["Al", 0.4432, 0.7823, 0.7937], ["O", 0.0071, 0.4952, 0.871], ["O", 0.1257, 0.1258, 0.5108], ["Al", 0.7531, 0.7768, 0.529], ["Mg", 0.4017, 0.9878, 0.6269], ["Mg", 0.8122, 0.7855, 0.9316], ["O", 0.2571, 0.0957, 0.9889], ["O", 0.7626, 0.6272, 0.9058], ["Mg", 0.8865, 0.3771, 0.6244], ["Mg", 0.9522, 0.0338, 0.8662], ["O", 0.8991, 0.266, 0.756], ["O", 0.324, 0.6123, 0.9985], ["O", 0.4446, 0.2486, 0.947]]}, "run_times": ["r²SCAN and HSE06 on the channel's crystal in our DFT code (8 atoms): 26 s on 16 vCPUs (Intel Xeon).", "melt, quench and vibrations of the glass with PET-MAD, 6 runs (132 atoms): 1,480 to 3,333 s each on 4 vCPUs (AMD EPYC, Intel Xeon).", "r²SCAN relaxation of the glass in our DFT code, 6 runs (132 atoms): 103 to 296 s each on 16 vCPUs (AMD EPYC).", "levels of the glass in our DFT code, once with HSE06 and twice with dielectric-dependent PBE0, 6 runs (132 atoms): 271 to 443 s each on 16 vCPUs (AMD EPYC).", "melt and quench of the insulator on the channel with PET-MAD, 10 runs (247 atoms): 664 to 3,543 s each on 16 vCPUs (AMD EPYC, Intel Xeon).", "r²SCAN relaxation of the stack in our DFT code, 10 runs (247 atoms): 98 to 469 s each on 16 vCPUs (AMD EPYC, Intel Xeon)."]}